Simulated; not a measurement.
{"formula": "YPd2Sn", "space_group": "Fm-3m", "property": "surface energy and work function", "of": {"face": "(1 1 1)", "termination": "half a plane of Sn, with Pd at 0.97 Å beneath it as cut"}, "method": {"name": "r²SCAN on a slab", "program": "dft", "known_error": "In our r²SCAN tests, work functions were 0.2 eV too low on average and up to 0.7 (37 faces of 16 crystals), and five elements' mean surface energies within 21% of measurement; compounds' are untested."}, "notes": ["The surface stress is rough: in our test on one face of a metal, it went from 0.8 to 1.9 N/m with the mesh and the thickness.", "The cut leaves half of one plane on each side, and a face that ends in a whole plane can have very different values.", "The cut breaks 20.3 Pd–Sn (2.92 Å), 15.2 Pd–Pd (3.38 Å), 15.2 Y–Sn (3.38 Å) and 10.1 Y–Pd (2.92 Å) bonds per nm², for the two new faces together.", "The slab is bare and stoichiometric. A learned potential (PET-OMat) chose its cut and starting positions, from which r²SCAN relaxed it. A reconstruction may have been missed, and no other thickness was tried.", "The values leave out spin–orbit coupling.", "The remaining notes are on the crystal's structure and ground state.", "A real form can lie above another if it is made at high pressure or temperature. DFT can also misrank two forms, as r²SCAN puts rutile above anatase, and hcp Co above bcc."], "caution": "Some of these results are doubtful; see the notes after them.", "values": {"surface_energy_J_per_m2": 1.25, "work_function_eV": 4.49, "tensile_surface_stress_averaged_over_directions_N_per_m": 1.1, "outer_atoms_move_out_from_slab_middle_A": {"Sn": -0.18}}, "structure": {"cell": {"a": 6.752}, "sites": [["Y", "4a", 0, 0, 0], ["Pd", "8c", 0.25, 0.25, 0.25], ["Sn", "4b", 0.5, 0.5, 0.5]], "relaxed_in": "r²SCAN", "starting_structure": "a measured one from the Crystallography Open Database", "slab": {"atoms": 32, "thickness_A": 15.6, "surface_cell": {"a": 4.77, "b": 8.27, "gamma": 90.0}}}, "ground_state": {"method": "r²SCAN", "program": "dft", "energy_above_hull_meV_per_atom": 27, "magnetic_order": "none"}, "notes_on_the_results": {"notes": ["Another cut of this face gives 1.3 J/m², as the mean of its two sides.", "Another cut of this face, which the learned potential puts about as low or lower, wasn't calculated to the end or failed a check.", "The remaining notes are on the crystal's structure and ground state.", "The crystal lies 27 meV per atom above another structure of this formula, one built by analogy with a form of YPt₂Sn, in space group P6_3/mmc."]}, "run_times": {"this_property": ["The learned potential PET-OMat, first guess at the structure, which DFT may not use (4 atoms): 8 s on 4 vCPUs (Intel Xeon).", "The learned potential PET-OMat, screening and relaxations of candidate slabs, 3 runs (at most 112 atoms): from 32 s (1 face) to 75 s (8 faces) on 16 vCPUs, summing to 2.4 min.", "r²SCAN relaxation in a fixed cell, 6 runs (cell with vacuum): from 20 s (20 atoms, 64 k-points, 4 steps) to 92 s (40 atoms, 32 k-points, 7 steps) on 16 vCPUs (AMD EPYC), summing to 4.7 min.", "r²SCAN single point, 6 runs: from 32 s (4 atoms, 2,448 k-points) to 5.0 min (28 atoms, 96 k-points, cell with vacuum) on 4 vCPUs, summing to 9.8 min.", "r²SCAN single point, 5 runs (cell with vacuum): from 22 s (16 atoms, 144 k-points) to 74 s (40 atoms, 72 k-points) on 16 vCPUs (AMD EPYC), summing to 3.7 min.", "Together these used 3.5 vCPU-hours.", "These runs were for 6 cuts of its faces together."]}}